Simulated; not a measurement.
{"material": "amorphous Sc₂O₃ on monolayer WSe₂", "family": "amorphous insulators on monolayer channels", "design": {"channel": "WSe2", "host": "Sc", "guest": null, "share": 0.3, "nitrogen": 0}, "what": "one periodic stack of amorphous Sc₂O₃ and monolayer WSe₂, with two interfaces", "formula": "Sc50W12H8O79Se24", "method": "A stack is periodic, with one perfect trigonal prismatic sheet of 12 formula units between the two faces of a film of the insulator. The film was melted and quenched alone by the learned potential PET-MAD, with every mass set to 25 u, and four hydrogens on each face, which extra anions balance (two H₂O in an oxide). Restraints kept it within 21 Å, the anions apart, and each hydrogen on an anion near its face. That potential, with D3's dispersion, laid the sheet on the film and set the stack's height. Then r²SCAN+rVV10 relaxed its atoms for up to about eight steps at Γ, and r²SCAN at one other k-point lined up the sheet and the film's middle by the potentials at their atoms. The insulator's edges are medians over 6 cells of the glass alone, which PET-MAD quenched and r²SCAN relaxed. They are from PBE0 with 1/ε∞ of exact exchange, in one snapshot of PET-MAD's zero-point and 300 K vibrations. The sheet is cut from the 2H crystal, as r²SCAN+rVV10 relaxes that. Its edges are the free sheet's in HSE06, each moved as spin–orbit coupling moves r²SCAN's. The code is our DFT code, but for the crystal, the spin–orbit shifts and the glass's ε∞, which are VASP's.", "check_against_measurements": {"summary": "This method failed its check, against 20 barriers for holes by photoemission on MoS₂ and WS₂ of one or more layers. A change of insulator was 1.31 eV off (root mean square), where 0.5 was allowed and predicting no change gives 1.28. The values were 1.0 eV off, and the worst, one each of TiO₂ and ZnO, 2.5 eV. Three changes of channel on silica were 0.95 eV off, against 0.57. Six conduction edges by internal photoemission were from 0.4 eV too low to 1.4 eV too high. These figures are from before hydrogen was tethered to the anions in the melt. The channel's gap, which the barrier for electrons subtracts, is unchecked, as are the density, the permittivity and the bonds.", "properties": {}}, "caveats": ["The barriers rest on the dipoles of the film's faces, which the potential and the assumed amount of hydrogen set, and the standard errors leave that out. The potential feels no long-range field, and nothing keeps a film unpolarised. So a stack's barriers are for the film's middle, between faces whose own can differ by 2 eV. An insulator that is grown on a sheet may meet it quite differently, and its screening of the sheet's gap isn't included.", "A stack has a gap if r²SCAN gives it over 0.3 eV at its one k-point. The others are averaged in, and the mean is unsound if they are the majority.", "By our own rule, a cell is partly crystallised if its cations' strongest Bragg peak is over half a perfect crystal's. Glassy ones have 0.15 to 0.4 of it, and some lie between.", "The hybrid's gaps of these glasses can miss those of real films by about 2 eV either way. Silica's is 9.9 eV against a measured 8.9 (Afanas'ev and Stesmans, 2000).", "The quick quench leaves defects in some films, such as molecules of water, or silicon with under four anions."], "this_stack": {"electron_barrier_ev": 2.084, "hole_barrier_ev": 1.93, "r2scan_gap_at_one_k_point_ev": 2.239}, "mean_of_all_stacks": {"electron_barrier_ev": 1.898, "hole_barrier_ev": 2.117, "percent_with_a_gap": 100.0}, "partly_crystallised": false, "strongest_bragg_peak_of_the_cations": 0.295, "closest_pair_across_without_hydrogen": {"atoms": "Se–O", "angstrom": 2.84}, "hydrogens_on_no_anion": 0, "quench_ps": 14.7, "structure_from_learned_potential": {"lattice_angstrom": [[11.424, 0.0, 0.0], [-5.712, 9.894, 0.0], [0.0, 0.0, 21.977]], "sites_fractional": [["W", 0.1443, 0.6742, 0.0613], ["Se", 0.8114, 0.3369, 0.9852], ["Se", 0.809, 0.3363, 0.1371], ["W", 0.3089, 0.0023, 0.06], ["Se", 0.977, 0.6704, 0.9851], ["Se", 0.9768, 0.6707, 0.1373], ["W", 0.1429, 0.1682, 0.0616], ["Se", 0.8105, 0.8366, 0.9851], ["Se", 0.8098, 0.8344, 0.1371], ["W", 0.3123, 0.5041, 0.061], ["Se", 0.9739, 0.1669, 0.9875], ["Se", 0.9769, 0.1695, 0.1379], ["W", 0.4756, 0.8357, 0.0606], ["Se", 0.1433, 0.5061, 0.988], ["Se", 0.1452, 0.5059, 0.1354], ["W", 0.4773, 0.3368, 0.0601], ["Se", 0.1424, 0.0027, 0.9846], ["Se", 0.144, 0.0029, 0.137], ["W", 0.6437, 0.6696, 0.0607], ["Se", 0.3098, 0.3354, 0.9861], ["Se", 0.3112, 0.3367, 0.1366], ["W", 0.8094, 0.0011, 0.062], ["Se", 0.477, 0.67, 0.9849], ["Se", 0.4776, 0.6699, 0.1367], ["W", 0.6441, 0.1699, 0.0603], ["Se", 0.3105, 0.837, 0.9844], ["Se", 0.3114, 0.8389, 0.1368], ["W", 0.8111, 0.5036, 0.0612], ["Se", 0.4776, 0.1695, 0.9844], ["Se", 0.4752, 0.1699, 0.1343], ["W", 0.9773, 0.8368, 0.0611], ["Se", 0.6454, 0.5034, 0.9855], ["Se", 0.6426, 0.5023, 0.1361], ["W", 0.9753, 0.3358, 0.0621], ["Se", 0.6441, 0.0026, 0.9854], ["Se", 0.6421, 0.0006, 0.1357], ["Sc", 0.1546, 0.0147, 0.4755], ["Sc", 0.1405, 0.559, 0.7774], ["Sc", 0.325, 0.6003, 0.2985], ["Sc", 0.8176, 0.0809, 0.5601], ["O", 0.1277, 0.0113, 0.678], ["O", 0.7988, 0.2054, 0.8435], ["O", 0.3625, 0.9297, 0.3636], ["Sc", 0.9827, 0.3428, 0.6587], ["O", 0.8428, 0.2991, 0.3148], ["Sc", 0.4339, 0.0953, 0.4183], ["O", 0.8698, 0.8238, 0.7189], ["Sc", 0.9975, 0.2309, 0.2959], ["Sc", 0.4507, 0.6903, 0.8077], ["O", 0.9981, 0.351, 0.7609], ["Sc", 0.6832, 0.4226, 0.4507], ["O", 0.8341, 0.3697, 0.4356], ["Sc", 0.6219, 0.6196, 0.3931], ["O", 0.7994, 0.6637, 0.8202], ["Sc", 0.9708, 0.7113, 0.7538], ["O", 0.8248, 0.0777, 0.4659], ["O", 0.6591, 0.9721, 0.3697], ["Sc", 0.1454, 0.1648, 0.6086], ["O", 0.828, 0.3836, 0.6848], ["O", 0.48, 0.0127, 0.8414], ["O", 0.9483, 0.6666, 0.6625], ["O", 0.3427, 0.1671, 0.6092], ["O", 0.3174, 0.7314, 0.6009], ["O", 0.2777, 0.3625, 0.4313], ["O", 0.7468, 0.2223, 0.5603], ["Sc", 0.9314, 0.6901, 0.4892], ["Sc", 0.3867, 0.3601, 0.5001], ["O", 0.1193, 0.7469, 0.4591], ["O", 0.8294, 0.5103, 0.531], ["O", 0.0038, 0.8706, 0.5246], ["O", 0.6492, 0.3676, 0.8137], ["O", 0.2925, 0.4911, 0.7915], ["O", 0.1906, 0.1829, 0.5176], ["Sc", 0.8894, 0.026, 0.6916], ["O", 0.6644, 0.7794, 0.4507], ["Sc", 0.3001, 0.9998, 0.6497], ["O", 0.07, 0.8576, 0.3328], ["O", 0.4625, 0.2937, 0.2753], ["Sc", 0.1303, 0.6656, 0.6443], ["O", 0.6913, 0.8904, 0.6812], ["O", 0.5857, 0.525, 0.4854], ["O", 0.7575, 0.7602, 0.3384], ["Sc", 0.3298, 0.8674, 0.787], ["O", 0.9578, 0.5508, 0.7966], ["Sc", 0.196, 0.071, 0.7701], ["O", 0.0992, 0.8836, 0.8125], ["O", 0.8206, 0.1455, 0.6552], ["Sc", 0.7849, 0.5016, 0.6239], ["O", 0.0955, 0.4484, 0.4644], ["Sc", 0.8105, 0.3509, 0.7816], ["Sc", 0.1079, 0.0506, 0.3371], ["O", 0.5781, 0.0756, 0.4707], ["O", 0.6224, 0.8438, 0.8455], ["O", 0.9865, 0.2545, 0.3836], ["Sc", 0.367, 0.3317, 0.3498], ["O", 0.5962, 0.6693, 0.7595], ["Sc", 0.2941, 0.5558, 0.4422], ["O", 0.0199, 0.0296, 0.4197], ["O", 0.0051, 0.6041, 0.3374], ["O", 0.4316, 0.5506, 0.3543], ["O", 0.189, 0.2459, 0.3041], ["O", 0.9392, 0.0053, 0.6041], ["O", 0.6062, 0.313, 0.6139], ["O", 0.7785, 0.5191, 0.2678], ["Sc", 0.976, 0.8454, 0.6167], ["Sc", 0.6812, 0.708, 0.673], ["Sc", 0.9716, 0.2124, 0.821], ["O", 0.5089, 0.6618, 0.6255], ["O", 0.8169, 0.6255, 0.4169], ["Sc", 0.5952, 0.4931, 0.7787], ["O", 0.1649, 0.7365, 0.7313], ["Sc", 0.1753, 0.7675, 0.3695], ["Sc", 0.676, 0.1945, 0.6586], ["O", 0.0042, 0.2567, 0.5518], ["Sc", 0.2332, 0.3677, 0.7196], ["O", 0.1208, 0.4452, 0.2743], ["O", 0.4067, 0.3387, 0.7432], ["O", 0.3814, 0.5359, 0.5228], ["O", 0.1232, 0.3209, 0.8834], ["Sc", 0.4905, 0.1763, 0.8054], ["O", 0.1858, 0.5137, 0.6835], ["O", 0.3868, 0.7613, 0.4708], ["Sc", 0.8852, 0.6844, 0.3286], ["O", 0.5829, 0.1237, 0.2529], ["Sc", 0.2963, 0.3335, 0.8459], ["O", 0.2843, 0.133, 0.3925], ["Sc", 0.3154, 0.5523, 0.6036], ["O", 0.765, 0.6972, 0.5906], ["Sc", 0.6533, 0.3153, 0.3001], ["Sc", 0.7616, 0.8223, 0.8003], ["O", 0.6487, 0.5109, 0.6876], ["Sc", 0.5147, 0.9589, 0.3112], ["O", 0.1442, 0.2108, 0.786], ["Sc", 0.7612, 0.179, 0.3991], ["Sc", 0.0607, 0.2318, 0.4637], ["O", 0.2258, 0.6135, 0.3691], ["O", 0.6279, 0.8905, 0.5555], ["O", 0.4615, 0.8342, 0.7428], ["Sc", 0.5339, 0.1535, 0.5454], ["O", 0.3267, 0.0026, 0.501], ["O", 0.8522, 0.0254, 0.7862], ["O", 0.4216, 0.7823, 0.2713], ["O", 0.6389, 0.1622, 0.7481], ["O", 0.0245, 0.4955, 0.5954], ["O", 0.929, 0.0355, 0.3075], ["O", 0.586, 0.4211, 0.3712], ["O", 0.1648, 0.8377, 0.6003], ["Sc", 0.0043, 0.4476, 0.3752], ["O", 0.5955, 0.1829, 0.3659], ["O", 0.3129, 0.3757, 0.6301], ["Sc", 0.5848, 0.9057, 0.4651], ["O", 0.4927, 0.0231, 0.6238], ["Sc", 0.9242, 0.3858, 0.5219], ["O", 0.0688, 0.2245, 0.6758], ["Sc", 0.6511, 0.0252, 0.8083], ["Sc", 0.6092, 0.6868, 0.5361], ["O", 0.4893, 0.5044, 0.8587], ["O", 0.3495, 0.0442, 0.7404], ["Sc", 0.4655, 0.3423, 0.6556], ["Sc", 0.2738, 0.8139, 0.5213], ["O", 0.3251, 0.1734, 0.8434], ["O", 0.5039, 0.268, 0.4838], ["O", 0.2807, 0.6997, 0.8338], ["Sc", 0.5205, 0.8541, 0.641], ["Sc", 0.8185, 0.9362, 0.3841], ["H", 0.8521, 0.5172, 0.2472], ["H", 0.0701, 0.4836, 0.2566], ["H", 0.4112, 0.235, 0.2421], ["H", 0.6178, 0.1184, 0.2138], ["H", 0.094, 0.8813, 0.8563], ["H", 0.8221, 0.6202, 0.8519], ["H", 0.5426, 0.5139, 0.8945], ["H", 0.1257, 0.39, 0.9096]]}, "structure_after_r2scan": {"lattice_angstrom": [[11.424, 0.0, 0.0], [-5.712, 9.894, 0.0], [0.0, 0.0, 21.977]], "sites_fractional": [["W", 0.151, 0.6925, 0.0609], ["Se", 0.8171, 0.3556, 0.9855], ["Se", 0.8162, 0.3552, 0.1384], ["W", 0.317, 0.0223, 0.0607], ["Se", 0.9826, 0.6897, 0.9854], ["Se", 0.9841, 0.6893, 0.1381], ["W", 0.1494, 0.1884, 0.0625], ["Se", 0.8167, 0.8561, 0.9858], ["Se", 0.8154, 0.8531, 0.139], ["W", 0.3178, 0.5226, 0.061], ["Se", 0.9788, 0.1846, 0.9883], ["Se", 0.9828, 0.1891, 0.1391], ["W", 0.4822, 0.8551, 0.0612], ["Se", 0.1492, 0.5238, 0.9866], ["Se", 0.1517, 0.5257, 0.1362], ["W", 0.4843, 0.3552, 0.0616], ["Se", 0.1486, 0.0219, 0.9857], ["Se", 0.1509, 0.022, 0.1379], ["W", 0.6499, 0.689, 0.0615], ["Se", 0.3174, 0.3535, 0.9867], ["Se", 0.3176, 0.3564, 0.1378], ["W", 0.8144, 0.0195, 0.0634], ["Se", 0.4834, 0.6894, 0.9849], ["Se", 0.4831, 0.6885, 0.1373], ["W", 0.6508, 0.1887, 0.0617], ["Se", 0.3173, 0.8568, 0.9841], ["Se", 0.3168, 0.857, 0.1375], ["W", 0.8177, 0.522, 0.0622], ["Se", 0.4852, 0.1892, 0.9849], ["Se", 0.4834, 0.1882, 0.1367], ["W", 0.9825, 0.8553, 0.0622], ["Se", 0.6519, 0.5224, 0.9863], ["Se", 0.6499, 0.5222, 0.1377], ["W", 0.9822, 0.3554, 0.0622], ["Se", 0.6504, 0.0217, 0.9857], ["Se", 0.6477, 0.0203, 0.138], ["Sc", 0.1502, 0.012, 0.4737], ["Sc", 0.1406, 0.5544, 0.7763], ["Sc", 0.3142, 0.5871, 0.2979], ["Sc", 0.8157, 0.075, 0.5596], ["O", 0.1286, 0.0063, 0.6785], ["O", 0.8033, 0.203, 0.8457], ["O", 0.3649, 0.9309, 0.3594], ["Sc", 0.9786, 0.3342, 0.6566], ["O", 0.8342, 0.2764, 0.3107], ["Sc", 0.4309, 0.091, 0.418], ["O", 0.8697, 0.8204, 0.7183], ["Sc", 0.9901, 0.2277, 0.2955], ["Sc", 0.4511, 0.6847, 0.8057], ["O", 0.0003, 0.3447, 0.7607], ["Sc", 0.6735, 0.4055, 0.4433], ["O", 0.8421, 0.372, 0.4345], ["Sc", 0.6192, 0.6164, 0.3918], ["O", 0.8, 0.6579, 0.8188], ["Sc", 0.9714, 0.7077, 0.7526], ["O", 0.8194, 0.0753, 0.4648], ["O", 0.6532, 0.9714, 0.3678], ["Sc", 0.1485, 0.1576, 0.6095], ["O", 0.8247, 0.3728, 0.6865], ["O", 0.4808, 0.006, 0.842], ["O", 0.9468, 0.6627, 0.662], ["O", 0.3439, 0.1601, 0.6088], ["O", 0.3127, 0.7214, 0.5983], ["O", 0.2731, 0.3565, 0.4332], ["O", 0.7425, 0.2149, 0.56], ["Sc", 0.9216, 0.6769, 0.4848], ["Sc", 0.3858, 0.3565, 0.5019], ["O", 0.1098, 0.7263, 0.4561], ["O", 0.8186, 0.4999, 0.5277], ["O", 0.002, 0.8593, 0.5206], ["O", 0.6502, 0.3625, 0.8128], ["O", 0.2918, 0.4875, 0.7886], ["O", 0.1871, 0.1779, 0.5182], ["Sc", 0.8895, 0.0192, 0.691], ["O", 0.664, 0.7778, 0.4491], ["Sc", 0.2991, 0.9922, 0.6503], ["O", 0.0662, 0.8541, 0.3353], ["O", 0.4382, 0.2762, 0.2748], ["Sc", 0.1278, 0.6586, 0.6432], ["O", 0.6914, 0.8843, 0.6795], ["O", 0.5838, 0.5198, 0.4816], ["O", 0.7569, 0.7573, 0.3369], ["Sc", 0.331, 0.8617, 0.7863], ["O", 0.959, 0.5463, 0.7951], ["Sc", 0.1962, 0.0651, 0.7704], ["O", 0.0996, 0.8774, 0.8117], ["O", 0.8187, 0.1375, 0.654], ["Sc", 0.7909, 0.491, 0.6224], ["O", 0.0995, 0.4479, 0.466], ["Sc", 0.8121, 0.3454, 0.782], ["Sc", 0.1021, 0.0477, 0.3368], ["O", 0.5723, 0.0705, 0.4703], ["O", 0.6223, 0.8378, 0.8444], ["O", 0.9873, 0.2571, 0.3843], ["Sc", 0.3556, 0.3275, 0.3523], ["O", 0.5975, 0.665, 0.7579], ["Sc", 0.2983, 0.5554, 0.4412], ["O", 0.0153, 0.029, 0.4191], ["O", 0.0065, 0.5999, 0.332], ["O", 0.4223, 0.5478, 0.3573], ["O", 0.1825, 0.2439, 0.3047], ["O", 0.9418, 0.0005, 0.6027], ["O", 0.6062, 0.3048, 0.6153], ["O", 0.7749, 0.503, 0.2695], ["Sc", 0.9742, 0.8378, 0.6127], ["Sc", 0.6829, 0.7022, 0.6717], ["Sc", 0.9752, 0.209, 0.8219], ["O", 0.5101, 0.6564, 0.6249], ["O", 0.8089, 0.6109, 0.4111], ["Sc", 0.5975, 0.4894, 0.7777], ["O", 0.1654, 0.732, 0.7299], ["Sc", 0.1739, 0.7648, 0.3673], ["Sc", 0.6728, 0.1845, 0.6599], ["O", 0.0, 0.2558, 0.5524], ["Sc", 0.2306, 0.3617, 0.7181], ["O", 0.1128, 0.4396, 0.2736], ["O", 0.4072, 0.3366, 0.7434], ["O", 0.3854, 0.5356, 0.522], ["O", 0.1302, 0.3231, 0.8834], ["Sc", 0.4918, 0.1698, 0.8063], ["O", 0.1804, 0.5053, 0.6795], ["O", 0.3852, 0.7594, 0.4693], ["Sc", 0.8834, 0.6804, 0.3257], ["O", 0.5881, 0.1228, 0.2597], ["Sc", 0.2996, 0.3312, 0.8433], ["O", 0.279, 0.1282, 0.3923], ["Sc", 0.3186, 0.5475, 0.603], ["O", 0.7658, 0.6944, 0.5882], ["Sc", 0.6259, 0.3138, 0.3008], ["Sc", 0.7622, 0.817, 0.7993], ["O", 0.651, 0.5053, 0.6868], ["Sc", 0.5074, 0.94, 0.3065], ["O", 0.1452, 0.2059, 0.7852], ["Sc", 0.7615, 0.1796, 0.3973], ["Sc", 0.0615, 0.2329, 0.4641], ["O", 0.2231, 0.6101, 0.3691], ["O", 0.627, 0.8854, 0.5545], ["O", 0.4564, 0.8225, 0.7399], ["Sc", 0.5312, 0.1487, 0.5461], ["O", 0.318, 0.9927, 0.4968], ["O", 0.8529, 0.0219, 0.7861], ["O", 0.4105, 0.7658, 0.2667], ["O", 0.641, 0.1536, 0.7498], ["O", 0.9999, 0.4887, 0.5975], ["O", 0.9241, 0.0324, 0.3073], ["O", 0.5703, 0.4205, 0.3663], ["O", 0.1639, 0.8323, 0.5991], ["Sc", 0.0116, 0.4509, 0.3784], ["O", 0.6095, 0.224, 0.3792], ["O", 0.3145, 0.3693, 0.6291], ["Sc", 0.583, 0.9036, 0.4648], ["O", 0.4901, 0.0153, 0.6239], ["Sc", 0.9184, 0.3798, 0.5211], ["O", 0.0674, 0.2176, 0.6748], ["Sc", 0.6565, 0.0233, 0.8116], ["Sc", 0.6095, 0.6825, 0.5342], ["O", 0.4895, 0.5044, 0.857], ["O", 0.3518, 0.0405, 0.7408], ["Sc", 0.4678, 0.3379, 0.6563], ["Sc", 0.2644, 0.8042, 0.5189], ["O", 0.3267, 0.1703, 0.8427], ["O", 0.497, 0.2622, 0.4852], ["O", 0.2807, 0.6943, 0.8331], ["Sc", 0.5186, 0.8463, 0.6407], ["Sc", 0.8144, 0.9333, 0.3833], ["H", 0.8506, 0.4872, 0.2648], ["H", 0.0609, 0.4803, 0.2597], ["H", 0.379, 0.2173, 0.2437], ["H", 0.6861, 0.1584, 0.2659], ["H", 0.0892, 0.8686, 0.8553], ["H", 0.8207, 0.6118, 0.8501], ["H", 0.5436, 0.5167, 0.8928], ["H", 0.139, 0.4024, 0.9035]]}, "definitions": "The barrier for holes is the channel's valence edge less the insulator's, and that for electrons is the insulator's conduction edge less the channel's. By our own rule, the glass's valence edge passes over one filled level for every 20 anions, which in oxides usually puts it 0.2 to 0.7 eV under the highest, and with nitrogen can put it further. Its conduction edge passes over up to as many empty levels that are spread over fewer than ten atoms.", "run_times": ["r²SCAN and HSE06 on the channel in our DFT code, 2 runs (3 to 12 atoms): 24 to 45 s each on 16 vCPUs (AMD EPYC, Intel Xeon).", "melt, quench and vibrations of the glass with PET-MAD, 6 runs (105 atoms): 959 to 2,937 s each on 4 vCPUs (AMD EPYC, Intel Xeon).", "r²SCAN relaxation of the glass in our DFT code, 6 runs (105 atoms): 75 to 466 s each on 16 vCPUs (AMD EPYC, Intel Xeon).", "levels of the glass in our DFT code, once with HSE06 and twice with dielectric-dependent PBE0, 6 runs (105 atoms): 253 to 497 s each on 16 vCPUs (AMD EPYC).", "melt and quench of the film with PET-MAD, 16 runs (137 atoms): 1,564 to 3,142 s each on 4 vCPUs (AMD EPYC).", "relaxation of the sheet on the film with PET-MAD and D3, 16 runs (173 atoms): 366 to 597 s each on 4 vCPUs (AMD EPYC, Intel Xeon).", "r²SCAN+rVV10 relaxation of the stack in our DFT code, 16 runs (173 atoms): 78 to 291 s each on 16 vCPUs (AMD EPYC, Intel Xeon)."]}